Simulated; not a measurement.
{"formula": "Ag2PSe5", "space_group": "P1", "property": "plasma frequency and Fermi velocity", "method": {"name": "r²SCAN+rVV10", "program": "The DFT code and BoltzTraP2 26.3.1", "known_error": "In our tests on 28 metals, its plasma frequencies missed the measured ones by 13% in the median and were mostly too high, most of all in the magnets Fe and FeSn, at 1.7 and 2.6 times the measured."}, "notes": ["BoltzTraP2 interpolated the bands from 530 irreducible k-points. The sums over the Fermi surface are at 300 K, without spin–orbit coupling. The plasma frequency is Drude's, unscreened. All electrons are taken to have one mean free path λ, which isn't calculated. Correlations that make electrons heavier are left out."], "values": {"plasma_frequency_eV": 2.21, "rms_fermi_velocity_1e5_m_per_s": 3.79, "resistivity_times_mean_free_path_1e-16_ohm_m2": 39.3, "lowest_plasma_frequency_eV": 1.24, "highest_plasma_frequency_eV": 2.99, "resistivity_times_mean_free_path_along_best_axis_1e-16_ohm_m2": 21.5, "resistivity_times_mean_free_path_along_worst_axis_1e-16_ohm_m2": 117}, "structure": {"cell": {"a": 5.298, "b": 5.4, "c": 6.885, "alpha": 88.09, "beta": 89.8, "gamma": 85.21}, "sites": [["Ag", "1a", 0, 0, 0], ["Ag", "1a", 0.0498, 0.242, 0.3818], ["P", "1a", 0.5378, 0.5417, 0.1084], ["Se", "1a", 0.0508, 0.8667, 0.6151], ["Se", "1a", 0.4815, 0.7295, 0.6545], ["Se", "1a", 0.4999, 0.957, 0.1059], ["Se", "1a", 0.524, 0.3927, 0.4408], ["Se", "1a", 0.9625, 0.4894, 0.0516]], "relaxed_in": "r²SCAN+rVV10", "starting_structure": "a calculated one from the Alexandria database"}, "ground_state": {"method": "r²SCAN+rVV10", "program": "dft", "energy_above_hull_meV_per_atom": 114, "magnetic_order": "none"}, "notes_on_the_results": {"notes": ["The plasma frequency is 2.99 eV along a, 2.05 at 20° from the normal to the ac plane and 1.24 at 20° from c, with a root mean square of 2.21. On their own k-mesh, these sums have 0.32 states per eV and atom at the Fermi level.", "The resistivity times λ is 21.5 × 10⁻¹⁶ Ω m² along a, 46.8 at 25° from the normal to the ac plane and 117 at 13° from [011], with a harmonic mean of 39.3."]}, "run_times": {"this_property": ["r²SCAN+rVV10 single point with band energies, 3 runs (8 atoms, 240 k-points): from 23 s (bands at 320 k-points) to 30 s (bands at 530 k-points) on 16 vCPUs (AMD EPYC), summing to 82 s.", "BoltzTraP2, band interpolation and Boltzmann transport, 2 runs (8 atoms, 3 bands): 2 s (530 irreducible k-points) and 3 s (197 irreducible k-points) on 4 vCPUs (Intel Xeon).", "Together these used 22 vCPU-minutes."]}}